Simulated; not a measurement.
{"formula": "PtSb2", "space_group": "Pa-3", "property": "relaxed structure and ground state", "method": {"name": "MS2", "program": "VASP 6.6.1", "in_general": "The crystal is relaxed with density functional theory in VASP, a plane-wave PAW code, using MS2, a meta-GGA functional, with spin. DFT starts from a learned potential's guess (PET-MAD or PET-OMat) where that lies near the starting structure, and from the starting structure too where the guess goes far. A few collinear magnetic orders are tried wherever a moment survives, and the relaxation keeps the starting symmetry unless such an order lowers it. All this is at 0 K, for perfectly ordered crystals, without zero-point energy, spin–orbit coupling, a Hubbard U or long-range dispersion forces. VASP gives the energies, forces and stresses, and our own optimiser moves the atoms and the cell, with the stress corrected for the finite cutoff. In our tests, runs on one structure settled in states up to 0.17 eV per atom apart, and volumes were up to 8% too small."}, "values": {"volume_Å3_per_atom": 22.51, "density_g_per_cm3": 10.79, "formation_energy_eV_per_atom": -0.515, "band_gap_eV": 0.0, "magnetic_order": "none"}, "structure": {"cell": {"a": 6.464}, "sites": [["Pt", "4a", 0, 0, 0], ["Sb", "8c", 0.374, 0.374, 0.374]], "relaxed_in": "MS2", "starting_structure": "a measured one from the Crystallography Open Database", "before_relaxation": {"space_group": "Pa-3", "cell": {"a": 6.442}, "sites": [["Pt", "4a", 0, 0, 0], ["Sb", "8c", 0.3753, 0.3753, 0.3753]]}}, "measured": ["Measured at an unlisted temperature: a = 6.442 Å (Zeitschrift für anorganische und allgemeine Chemie, 1994; COD 9012348). The relaxed volume is 1.0% larger. In the measured cell, the relaxed fractional coordinates put every atom within 0.02 Å of its measured place."], "notes_on_the_results": {"notes": ["Relaxed PtSb₂: space group Pa-3, 12 atoms in the primitive cell, 22.51 Å³ per atom, 10.79 g/cm³", "Neighbours: Pt has 6 Sb at 2.68 Å [octahedron, angles 85 to 95°]. Sb has 3 Pt at 2.68 Å and 1 Sb at 2.82 Å.", "Formation energy: −0.515 eV per atom, from fcc Pt (space group Fm-3m) and rhombohedral Sb (space group R-3m).", "Magnetism: no moments. No lower state came from starting with parallel spins.", "Band gap (MS2): none, as the valence and conduction bands overlap, by at least 0.14 eV. The density of states at the Fermi level, averaged over about 0.1 eV, is 0.09 per eV per atom."]}, "run_times": {"this_calculation": ["VASP, MS2 single point, 3 runs (12 atoms, light settings): from 3.3 min (5×5×5 k-mesh) to 7.5 min (5×5×5 k-mesh, spin-polarised) on 4 vCPUs (AMD EPYC), summing to 15 min.", "VASP, MS2 single point (12 atoms, 250 k-points): 4.5 min on 16 vCPUs (AMD EPYC).", "The learned potential PET-OMat, finite-difference Hessian to precondition DFT's relaxation (12 atoms): 8 s on 4 vCPUs (AMD EPYC).", "VASP, MS2 relaxation (12 atoms, 5×5×5 k-mesh, 4 steps): 7.2 min on 16 vCPUs (AMD EPYC).", "VASP, MS2 single point with band energies (12 atoms, 250 k-points, bands at 137 k-points): 16 min on 16 vCPUs (AMD EPYC).", "Together these used 8.3 vCPU-hours."]}}